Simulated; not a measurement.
{"material": "amorphous SiO₂/largely crystalline HfO₂ with an oxide layer of 75% Ge and 25% B", "family": "dipole layers between amorphous silica and largely crystalline hafnia", "design": {"dopant": "Ge", "codopant": "B", "share": 25}, "added_cations_1e14_per_cm2": {"B": 1.81, "Ge": 5.44}, "method": "Learned potentials made this structure. NEP89 quenched the two films, and PET-MAD relaxed them, and then, with every mass set to 25 u, melted the middle of the stack at 5000 K, held it at 3200 K for 4.5 ps, cooled it to 1400 K in 9 ps and then to 100 K, and relaxed it. r²SCAN at 500 eV (PAW, Γ point, dipole correction) then relaxed it for up to 12 steps, towards 0.12 eV/Å. Atoms tagged 0 stayed where the potentials put them, and those tagged 2 moved as one body. The undoped stacks' and crystalline oxides' values were calculated beforehand in the DFT code, with the same PAW files. A threshold shift is the vacuum step of a blank, which is the same stack with a layer of HfO₂, less this stack's.", "check_against_measurements": "This method missed its check: for six elements, differences between mean shifts were 0.32 V off, where 0.25 was allowed and predicting no change gives 0.44. That supports a large change's direction, and not its size. The other quantities are unchecked. No measured shift was compared for B. No measured shift was compared for Ge.", "limits": "There is no silicon channel, gate metal or fixed charge, and the layer was put at the interface by hand. The potentials have no explicit long-range electrostatics. PET-MAD's energies favour large dipoles more than r²SCAN's do, so it probably exaggerates differences between layers. The slab's free faces can set its gap. The melt's height is fixed by an assumed volume for each oxide, which the added thickness mostly repeats.", "note": "This is one small glass. Its step scatters from glass to glass by 0.6 to 1.2 V, depending on the layer, so only the mean of many is a prediction. A state's shares are as the DFT code divides it among the atoms, and another division would give other shares.", "zero_of_the_shifts": "The blank only adds HfO₂ to HfO₂, which should shift nothing, yet its vacuum step lies 0.26 ± 0.05 V from that of the stack with no layer, for an unknown cause. So the zero of these shifts is unsure by about that much, and those from the blank were mostly more negative than the measured ones. This layer's mean shift is negative from the blank and positive from the stack with no layer, so the calculation doesn't show which way it moves a threshold.", "threshold_shift_of_all_cells_V": {"mean": -0.161, "standard_error": 0.087, "cells": 124, "mean_from_the_stack_with_no_layer": 0.099}, "r2SCAN": {"vacuum_step_hafnia_less_silica_eV": -2.082, "slab_gap_eV": 4.267, "highest_filled_state_shares": {"O": 0.96, "Si": 0.01, "Hf": 0.01, "B": 0.0, "Ge": 0.02}, "lowest_empty_state_shares": {"O": 0.53, "Si": 0.0, "Hf": 0.31, "B": 0.01, "Ge": 0.15}, "threshold_shift_V": 0.668, "largest_force_left_eV_per_angstrom": 0.072, "dopants": {"B": {"effective_coordination_number": 2.99, "oxygen_bond_angstrom": 1.369, "share_of_its_oxygens_on_Si": 0.0, "share_of_its_oxygens_on_Hf": 0.17}, "Ge": {"effective_coordination_number": 3.95, "oxygen_bond_angstrom": 1.749, "share_of_its_oxygens_on_Si": 0.14, "share_of_its_oxygens_on_Hf": 0.48}}, "Si_O_Si_bridges": 46, "oxygens_on_one_Si": 4, "O_O_bonds": 0}, "structure_from_the_learned_potentials": {"cell_angstrom": [10.5, 10.5, 29.0], "elements": "O O O O O Si Si O Si Si Si O Si Si O O O Si O Si Si O O Si Si Si O O O O O Si O O O O O O O O Si O O O Si O O O O O O O O Si O O O Si Si O Si Si Si O Si O Si O O O O O Hf O O O Hf O Hf O O O O O O O Hf O O O Hf Hf O O O O Hf O O O O O O Hf Hf O Hf O Hf O O Hf O O Hf Hf O O Hf O Hf O Hf O Hf O Hf O O Hf O Hf O O Hf O O O O O O O Hf Hf O O O B B O O O Ge O O O Ge O O Ge Ge O O O Ge Ge O", "tags": "10101100000011110010110100110001001100111010000101011100101101001011011021122222121211221221222121211111111222211122211221121112221212122121121111111111111111111111111", "positions_angstrom": [[9.767, 7.987, 10.955], [6.463, 9.793, 5.267], [8.143, 6.416, 12.122], [7.145, 3.904, 5.648], [4.488, 3.733, 13.843], [9.2, 1.05, 8.99], [5.062, 9.721, 6.105], [4.737, 3.018, 6.191], [2.286, 0.317, 6.184], [1.471, 7.931, 7.453], [6.609, 5.971, 8.54], [3.157, 4.156, 7.921], [1.817, 5.83, 11.751], [9.475, 6.399, 11.211], [1.53, 8.062, 9.095], [2.353, 5.063, 13.061], [5.326, 6.929, 8.165], [5.747, 4.28, 6.382], [2.306, 7.345, 11.643], [3.699, 2.698, 7.38], [10.223, 9.555, 11.187], [4.622, 3.421, 11.017], [3.79, 0.089, 5.548], [5.313, 3.418, 12.508], [8.681, 3.822, 6.215], [6.807, 9.943, 8.534], [9.684, 10.326, 9.894], [3.866, 8.812, 10.29], [4.597, 8.189, 5.995], [6.177, 4.528, 7.933], [0.676, 4.201, 8.559], [3.931, 2.21, 10.148], [8.748, 3.639, 7.835], [8.982, 10.395, 5.328], [0.222, 5.797, 12.022], [6.751, 5.728, 10.079], [1.889, 9.407, 6.896], [8.011, 6.479, 7.819], [9.565, 2.445, 9.796], [7.574, 0.853, 8.87], [2.131, 4.092, 9.196], [4.516, 2.015, 8.599], [6.585, 5.578, 16.543], [9.978, 0.842, 7.544], [9.97, 1.032, 5.928], [5.452, 10.163, 7.644], [8.366, 7.775, 5.505], [2.377, 2.654, 9.907], [2.732, 6.909, 7.201], [1.352, 9.642, 11.149], [0.962, 0.732, 5.32], [3.762, 0.543, 13.863], [3.956, 0.944, 11.139], [2.288, 8.481, 10.488], [9.45, 2.54, 5.568], [2.49, 1.681, 7.058], [5.609, 7.271, 11.718], [7.912, 9.303, 5.846], [5.327, 8.722, 11.018], [6.452, 9.096, 9.875], [9.066, 6.73, 6.559], [6.648, 6.033, 11.644], [4.341, 6.862, 6.856], [4.889, 5.607, 5.951], [4.723, 0.646, 12.575], [9.337, 5.275, 5.878], [9.681, 3.934, 9.12], [5.466, 9.744, 12.266], [0.046, 7.358, 6.89], [2.295, 5.205, 10.341], [9.334, 5.262, 10.007], [7.828, 9.237, 7.479], [9.596, 9.327, 22.193], [2.726, 9.252, 16.17], [4.312, 4.127, 18.159], [0.209, 0.577, 21.914], [6.928, 7.576, 23.284], [5.777, 2.326, 23.724], [4.337, 2.325, 22.204], [2.968, 9.318, 23.666], [9.231, 9.325, 20.018], [0.524, 5.827, 23.729], [10.001, 2.566, 13.729], [5.777, 5.83, 23.724], [9.317, 5.876, 20.056], [9.378, 2.349, 19.982], [6.929, 4.077, 23.289], [2.967, 5.821, 23.677], [6.566, 7.642, 18.282], [0.21, 4.075, 21.917], [9.594, 2.327, 22.196], [2.671, 7.611, 19.581], [2.931, 0.575, 21.718], [5.457, 4.075, 21.908], [2.968, 2.317, 23.682], [8.182, 9.045, 16.881], [9.595, 5.827, 22.192], [6.646, 0.456, 17.605], [0.525, 2.324, 23.733], [1.529, 2.245, 19.903], [4.05, 2.362, 19.98], [6.788, 5.517, 19.57], [1.631, 9.302, 19.533], [5.218, 2.239, 18.211], [0.158, 5.766, 18.515], [0.8, 0.24, 14.688], [2.54, 0.672, 15.467], [5.458, 7.573, 21.898], [4.34, 5.823, 22.203], [2.934, 7.563, 21.718], [8.216, 2.33, 23.661], [8.055, 7.672, 19.619], [9.15, 4.343, 17.871], [4.077, 5.83, 20.031], [1.677, 7.572, 23.303], [1.675, 4.072, 23.309], [8.185, 4.077, 21.704], [6.744, 2.162, 19.823], [5.364, 5.955, 18.225], [8.184, 0.581, 21.704], [6.925, 0.577, 23.287], [1.544, 5.852, 19.948], [2.634, 0.495, 19.534], [8.216, 9.327, 23.654], [2.822, 4.103, 19.619], [4.114, 7.614, 18.094], [8.044, 0.548, 19.632], [2.932, 4.064, 21.725], [0.526, 9.324, 23.731], [4.342, 9.323, 22.195], [2.104, 2.603, 15.063], [1.677, 0.573, 23.305], [10.399, 8.735, 16.286], [0.213, 7.577, 21.909], [7.877, 3.862, 19.611], [5.777, 9.327, 23.717], [8.217, 5.83, 23.656], [4.098, 9.247, 20.1], [8.187, 7.574, 21.702], [6.756, 9.502, 19.888], [1.271, 4.08, 18.113], [5.455, 0.577, 21.902], [0.327, 2.307, 18.34], [5.341, 9.265, 18.501], [4.423, 2.207, 16.285], [8.456, 3.59, 15.197], [1.397, 7.026, 14.845], [9.343, 8.338, 16.998], [9.72, 3.583, 14.603], [8.388, 0.652, 14.948], [6.972, 3.225, 17.679], [9.315, 7.298, 17.911], [1.526, 8.049, 16.247], [0.062, 4.613, 14.956], [6.327, 4.678, 12.447], [9.18, 1.017, 17.819], [9.864, 0.805, 13.932], [9.614, 10.313, 12.509], [1.662, 1.069, 17.617], [7.781, 4.351, 16.6], [1.663, 5.317, 14.649], [4.195, 0.444, 18.212], [5.823, 1.873, 12.708], [2.99, 5.002, 15.782], [8.128, 0.271, 16.602], [3.622, 3.414, 15.3], [1.536, 7.074, 17.735]]}, "structure_after_r2SCAN": {"cell_angstrom": [10.5, 10.5, 29.0], "elements": "O O O O O Si Si O Si Si Si O Si Si O O O Si O Si Si O O Si Si Si O O O O O Si O O O O O O O O Si O O O Si O O O O O O O O Si O O O Si Si O Si Si Si O Si O Si O O O O O Hf O O O Hf O Hf O O O O O O O Hf O O O Hf Hf O O O O Hf O O O O O O Hf Hf O Hf O Hf O O Hf O O Hf Hf O O Hf O Hf O Hf O Hf O Hf O O Hf O Hf O O Hf O O O O O O O Hf Hf O O O B B O O O Ge O O O Ge O O Ge Ge O O O Ge Ge O", "tags": "10101100000011110010110100110001001100111010000101011100101101001011011021122222121211221221222121211111111222211122211221121112221212122121121111111111111111111111111", "positions_angstrom": [[9.884, 7.876, 10.862], [6.463, 9.793, 5.267], [8.234, 6.39, 12.122], [7.145, 3.904, 5.648], [4.65, 3.585, 13.808], [9.218, 1.001, 8.99], [5.062, 9.721, 6.105], [4.737, 3.018, 6.191], [2.286, 0.317, 6.184], [1.471, 7.931, 7.453], [6.609, 5.971, 8.54], [3.157, 4.156, 7.921], [1.902, 5.784, 11.705], [9.561, 6.32, 11.206], [1.575, 8.037, 9.092], [2.519, 4.897, 12.902], [5.326, 6.929, 8.165], [5.747, 4.28, 6.382], [2.36, 7.314, 11.656], [3.699, 2.698, 7.38], [10.316, 9.444, 11.07], [4.674, 3.4, 10.999], [3.79, 0.089, 5.548], [5.445, 3.351, 12.439], [8.681, 3.822, 6.215], [6.807, 9.943, 8.534], [9.742, 10.23, 9.808], [3.943, 8.735, 10.286], [4.597, 8.189, 5.995], [6.177, 4.528, 7.933], [0.676, 4.201, 8.559], [3.954, 2.208, 10.138], [8.748, 3.639, 7.835], [8.982, 10.395, 5.328], [0.312, 5.716, 12.022], [6.802, 5.722, 10.07], [1.889, 9.407, 6.896], [8.011, 6.479, 7.819], [9.598, 2.39, 9.786], [7.583, 0.83, 8.92], [2.136, 4.087, 9.18], [4.516, 2.015, 8.599], [6.779, 5.145, 16.3], [9.978, 0.842, 7.544], [9.97, 1.032, 5.928], [5.452, 10.163, 7.644], [8.366, 7.775, 5.505], [2.398, 2.67, 9.937], [2.732, 6.909, 7.201], [1.437, 9.606, 11.096], [0.962, 0.732, 5.32], [3.955, 0.43, 13.734], [4.044, 0.903, 11.07], [2.365, 8.424, 10.47], [9.45, 2.54, 5.568], [2.49, 1.681, 7.058], [5.683, 7.215, 11.733], [7.912, 9.303, 5.846], [5.416, 8.638, 10.977], [6.511, 8.996, 9.815], [9.066, 6.73, 6.559], [6.742, 5.995, 11.64], [4.341, 6.862, 6.856], [4.889, 5.607, 5.951], [4.892, 0.595, 12.447], [9.337, 5.275, 5.878], [9.692, 3.88, 9.117], [5.645, 9.704, 12.164], [0.046, 7.358, 6.89], [2.345, 5.25, 10.256], [9.351, 5.179, 10.037], [7.828, 9.237, 7.479], [9.89, 8.895, 21.913], [3.037, 8.951, 15.934], [4.582, 3.708, 17.912], [0.502, 0.145, 21.633], [7.221, 7.144, 23.004], [6.07, 1.895, 23.443], [4.63, 1.893, 21.923], [3.262, 8.886, 23.386], [9.52, 8.892, 19.735], [0.818, 5.395, 23.449], [10.31, 2.361, 13.513], [6.07, 5.398, 23.443], [9.621, 5.466, 19.767], [9.668, 1.932, 19.719], [7.222, 3.645, 23.009], [3.26, 5.389, 23.397], [6.848, 7.212, 18.02], [0.503, 3.643, 21.636], [9.887, 1.895, 21.916], [2.959, 7.191, 19.311], [3.224, 0.143, 21.438], [5.75, 3.643, 21.627], [3.261, 1.885, 23.402], [8.437, 8.642, 16.545], [9.888, 5.395, 21.912], [6.916, 0.041, 17.343], [0.818, 1.892, 23.453], [1.814, 1.83, 19.663], [4.34, 1.931, 19.716], [7.076, 5.077, 19.291], [1.927, 8.885, 19.289], [5.501, 1.813, 17.96], [0.445, 5.367, 18.217], [1.007, 0.011, 14.534], [2.76, 0.405, 15.331], [5.751, 7.141, 21.618], [4.633, 5.391, 21.922], [3.228, 7.131, 21.437], [8.509, 1.898, 23.381], [8.345, 7.239, 19.333], [9.409, 3.948, 17.585], [4.363, 5.418, 19.765], [1.97, 7.14, 23.022], [1.968, 3.64, 23.029], [8.478, 3.645, 21.424], [7.036, 1.74, 19.558], [5.627, 5.547, 17.972], [8.478, 0.149, 21.424], [7.218, 0.145, 23.006], [1.832, 5.428, 19.66], [2.925, 0.073, 19.274], [8.509, 8.895, 23.374], [3.086, 3.682, 19.351], [4.388, 7.2, 17.809], [8.32, 0.109, 19.365], [3.225, 3.632, 21.445], [0.819, 8.892, 23.45], [4.635, 8.891, 21.915], [2.253, 2.359, 15.023], [1.97, 0.141, 23.024], [10.722, 8.538, 16.222], [0.506, 7.145, 21.628], [8.164, 3.431, 19.328], [6.07, 8.895, 23.436], [8.51, 5.399, 23.376], [4.401, 8.817, 19.821], [8.48, 7.143, 21.421], [7.042, 9.072, 19.598], [1.536, 3.655, 17.87], [5.748, 0.145, 21.621], [0.605, 1.895, 18.108], [5.622, 8.84, 18.206], [4.598, 1.845, 16.093], [8.67, 3.37, 14.86], [1.571, 6.778, 14.683], [9.626, 7.997, 16.76], [9.972, 3.365, 14.376], [8.628, 0.492, 14.779], [7.264, 2.775, 17.384], [9.582, 6.894, 17.601], [1.806, 7.79, 16.073], [0.287, 4.377, 14.828], [6.443, 4.619, 12.409], [9.468, 0.579, 17.588], [10.102, 0.623, 13.764], [9.691, 10.135, 12.403], [1.944, 0.652, 17.408], [8.021, 3.97, 16.339], [1.884, 5.077, 14.518], [4.479, 0.026, 17.945], [5.992, 1.813, 12.563], [3.176, 4.757, 15.684], [8.4, -0.116, 16.356], [3.787, 3.145, 15.229], [1.813, 6.718, 17.496]]}, "run_times": ["melt and quench of 2 cells with the learned potential PET-MAD, 64 runs (167 atoms): 2,628 to 5,734 s each on 4 vCPUs (AMD EPYC, Intel Xeon).", "r²SCAN relaxation, 127 runs (167 atoms): 89 to 947 s each on 16 vCPUs (AMD EPYC, Intel Xeon).", "HSE06 single point, 4 runs (167 atoms): 550 to 1,149 s each on 16 vCPUs (AMD EPYC, Intel Xeon)."]}